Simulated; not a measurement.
{"film": "amorphous AlN", "guest": "Ru", "method": "Plane-wave PAW DFT in our DFT code, at Γ, in fixed periodic cells with one added atom of the guest. Many starts were proposed by a learned potential, and r²SCAN found every structure here, with a cutoff of 330 eV, coarse grids and a held total spin. Energies are single points at those structures, with a free spin and the program's search for lower electronic states, in r²SCAN, r²SCAN+rVV10 and PBEsol at 570 eV, and in HSE06 and DD-PBE0 at 510 eV. (The cutoffs are smooth, and the program's warnings quote their upper ends, 10% higher.) Another method may prefer another site, spin or path than r²SCAN's. DD-PBE0 is PBE0 with 1/ε∞ of exact exchange, here 0.23. A full shell with a wide gap was tested for a magnetic state only in r²SCAN. There is no spin–orbit coupling, and no thermal or zero-point term. A cell's highest filled and lowest empty Kohn–Sham levels are given where they lie at the guest, shifted for its images, which can put them outside the gap.", "cells": "The film is modelled by 6 periodic cells, with no surface, which were chosen from 12 for a low energy and a wide gap. First the learned potential PET-MAD-S 1.6 quenched them from the melt at a median rate of about 100 K/ps, with springs to keep hot anions from pairing. r²SCAN, in an earlier build of our DFT code, then aged each by keeping whichever of over 100 local disturbances lowered it, and r²SCAN+rVV10 relaxed it to zero stress. This record uses 3 of them.", "check_against_measurements": "We found no measured energy of solution or charge level to check these against. Ten ions' bonds in silica, two silicate glasses and As₂Se₃ were a mean of 3.7% from those in X-ray absorption, and mostly too long, which missed our mark of 3%. The measured ions have compensating charges nearby, which these lack, and six are in a glass of another composition.", "known_errors": "Cells scatter by a median 0.14 eV, and in 10 trials another seed's first search moved the stablest energy by a mean of 0.15 eV (each about 6% of a typical one), and at worst by 0.65 eV. In cells four times as large, 9 energies at charge +1 moved by a mean of 0.02 eV (about 1%), 16 at +2 by 0.10 eV (2%), and 10 at higher charges by 0.25 eV (5%), and at worst by 0.53 eV. About a tenth of charged sites have a potential that is centred away from the guest, and can be further off. VASP's r²SCAN, at the same structures, differed from 21 energies of solution by a mean of 0.04 eV (1.5%). A search twice as hard found a site over 0.1 eV lower for 16 of 81 charges, and ended that much higher for 3. Real films have rarer and deeper sites, and other defects, than a few small cells do, and their density may differ.", "film_alone": {"atoms_in_a_cell": {"Al": 54, "N": 54}, "density_g_per_cm3": 3.11, "r²SCAN_permittivity_at_Γ_as_a_median_of_three_cells": {"static": 9.71, "optical": 4.26}, "gap_at_Γ_eV": {"r²SCAN": 2.81, "r²SCAN+rVV10": 2.77, "PBEsol": 2.27, "HSE06": 3.54, "DD-PBE0": 4.12}}, "definitions": "An energy of solution is that of moving one atom from its own crystal (hcp Ru, relaxed in each semilocal method on a dense mesh), or from the vacuum, to the lowest site found in a cell. Any electrons go to or from the middle of that method's gap. A real contact sets another Fermi level, and each eV higher adds the charge × 1 eV, so a negative energy needn't mean that the metal dissolves. A charge is the whole cell's, and needn't be the guest's oxidation state. Its images are corrected by Kumagai and Oba's scheme. Charges from −1 to +4 were tried. A learned potential relaxed over 100 starts in a cell, in its voids and its bonds, and at each charge r²SCAN relaxed the lowest few and some others. In cell 1 r²SCAN also started from low sites found there for Rh. The guest replaces no atom, so a slow reaction with the film could end lower. A charge has values only if r²SCAN leaves no loose electron, hole or spin in the film in at least half of the cells, though the film's own bonds may take up or give a pair of electrons. A level under 0 or over the gap lies in a band. Two of the film's atoms count as bonded up to 0.33 Å over their covalent radii's sum, unless both are Si, Ge, B or P and they share two or more N, O or C neighbours. A bond is listed as broken or made only if their distance also changes by over 0.5 Å, and a metal's contacts with metals, Si or Ge aren't listed.", "stablest_charge_at_mid-gap": {"r²SCAN": "0", "r²SCAN+rVV10": "0", "PBEsol": "0", "HSE06": "0", "DD-PBE0": "0"}, "its_mean_energy_of_solution_eV": {"from_its_crystal": {"r²SCAN": 2.56, "r²SCAN+rVV10": 2.53, "PBEsol": 2.55}, "from_the_free_atom": {"r²SCAN": -3.72, "r²SCAN+rVV10": -4.14, "PBEsol": -5.21, "HSE06": -3.19, "DD-PBE0": -3.23}}, "references'_moments_μB": {"the_free_atom": 4.0}, "mean_charge_levels_over_the_valence_edge_eV": {"r²SCAN": {"+4/+3": -0.43, "+3/+2": -0.06, "+2/+1": 0.42, "+1/0": 0.94, "0/−1": 1.72}, "r²SCAN+rVV10": {"+4/+3": -0.42, "+3/+2": -0.06, "+2/+1": 0.42, "+1/0": 0.94, "0/−1": 1.72}, "PBEsol": {"+4/+3": -0.36, "+3/+2": -0.19, "+2/+1": 0.38, "+1/0": 0.68, "0/−1": 1.63}, "HSE06": {"+4/+3": 0.12, "+3/+2": 0.49, "+2/+1": 1.0, "+1/0": 1.5, "0/−1": 2.29}, "DD-PBE0": {"+4/+3": 0.41, "+3/+2": 0.78, "+2/+1": 1.29, "+1/0": 1.78, "0/−1": 2.59}}, "methods_agree_on": {"the_stablest_charge": true, "the_sign_from_its_crystal": true, "the_sign_from_the_free_atom": true}, "by_charge": {"−1": {"mean_from_its_crystal_eV": {"r²SCAN": 2.87, "r²SCAN+rVV10": 2.87, "PBEsol": 3.05}, "mean_from_the_free_atom_eV": {"r²SCAN": -3.4, "r²SCAN+rVV10": -3.8, "PBEsol": -4.71, "HSE06": -2.67, "DD-PBE0": -2.7}, "r²SCAN_lowest_sites": {"cell 1": {"from_its_crystal_eV": 2.45, "charge_correction_in_that_eV": 0.19, "film's_bonds_changed": {"broken": {"Al–N": 6}, "made": {"Al–N": 5}}, "neighbours_Å": "N 2.09, N 2.12, Al 2.24, N 2.42, Al 2.52", "guest's_Bader_charge_e": -0.98, "cell's_moment_μB": 1.0, "guest's_Hirshfeld_moment_μB": 0.84, "highest_filled_level": {"over_the_film's_valence_edge_eV": 1.41, "share_on_the_guest": 0.6}, "lowest_empty_level": {"over_the_film's_valence_edge_eV": 2.63, "share_on_the_guest": 0.68}, "atoms_within_3.6_Å_of_the_guest_xyz": "N 0.99 1.81 0.34; N -1.28 -1.66 0.32; Al -1.64 0.23 -1.50; N 1.25 -0.69 1.96; Al 1.68 -0.03 -1.87; Al 2.23 0.67 1.18; Al -0.09 -2.08 1.62; N 2.95 0.26 -0.53; Al 0.73 2.63 -1.27; Al -2.82 -0.76 0.86; Al 0.16 2.71 1.65; Al 0.13 -0.10 3.34; N -0.56 1.56 2.91; N -3.37 -0.03 -0.83; Al -1.51 -3.01 -0.92"}, "cell 2": {"from_its_crystal_eV": 3.33, "charge_correction_in_that_eV": 0.23, "film's_bonds_changed": {"broken": {"Al–N": 4}, "made": {"Al–N": 2}}, "neighbours_Å": "N 2.07, N 2.12, N 2.34, Al 2.34, Al 2.36, Al 2.46", "guest's_Bader_charge_e": -1.03, "cell's_moment_μB": 1.0, "guest's_Hirshfeld_moment_μB": 0.78, "highest_filled_level": {"over_the_film's_valence_edge_eV": 1.75, "share_on_the_guest": 0.56}, "lowest_empty_level": {"over_the_film's_valence_edge_eV": 2.82, "share_on_the_guest": 0.63}, "atoms_within_3.6_Å_of_the_guest_xyz": "N 0.03 0.78 -1.92; N -0.62 -0.97 1.78; N -0.43 2.04 1.07; Al 2.29 0.48 -0.05; Al -1.78 0.79 -1.33; Al 1.33 -1.96 -0.65; Al -0.64 0.83 2.46; Al -2.32 -1.45 0.99; N -2.92 0.12 0.15; Al 0.31 -0.81 -2.86; N 2.71 -1.25 0.43; Al 1.11 2.88 0.61; Al 1.36 2.01 -2.30; N 2.72 1.85 1.18; Al 0.04 -2.45 2.61; N 2.05 -1.64 -2.44"}, "cell 3": {"from_its_crystal_eV": 2.83, "charge_correction_in_that_eV": 0.2, "film's_bonds_changed": {"broken": {"Al–N": 6}, "made": {"Al–N": 5}}, "neighbours_Å": "N 2.15, Al 2.29, N 2.30, Al 2.36, Al 2.37, N 2.58, N 2.64, Al 2.67, Al 2.68", "guest's_Bader_charge_e": -1.24, "cell's_moment_μB": 1.0, "guest's_Hirshfeld_moment_μB": 0.81, "highest_filled_level": {"over_the_film's_valence_edge_eV": 0.86, "share_on_the_guest": 0.63}, "lowest_empty_level": {"over_the_film's_valence_edge_eV": 2.27, "share_on_the_guest": 0.66}, "atoms_within_3.6_Å_of_the_guest_xyz": "N -1.28 -1.73 0.14; Al -0.16 0.55 -2.22; N 2.06 1.00 -0.15; Al 0.63 -1.22 1.92; Al 1.09 -1.91 -0.90; N -1.51 1.64 -1.32; N -0.40 1.89 1.79; Al 1.52 1.45 1.65; Al -1.79 1.93 0.53; Al -2.38 -0.97 1.41; N -1.03 -0.81 2.73; N -3.07 0.58 0.69; Al -3.08 0.64 -1.25; N 2.03 -0.13 2.71; N 2.72 -2.06 -0.08; Al 3.38 -0.35 -0.43; Al 2.03 2.37 -1.43; Al -1.41 -2.95 -1.20; N 0.81 2.01 -2.81; Al -1.11 0.92 3.24"}}}, "0": {"mean_from_its_crystal_eV": {"r²SCAN": 2.56, "r²SCAN+rVV10": 2.53, "PBEsol": 2.55}, "mean_from_the_free_atom_eV": {"r²SCAN": -3.72, "r²SCAN+rVV10": -4.14, "PBEsol": -5.21, "HSE06": -3.19, "DD-PBE0": -3.23}, "r²SCAN_lowest_sites": {"cell 1": {"from_its_crystal_eV": 2.4, "film's_bonds_changed": {"broken": {"Al–N": 5}, "made": {"Al–N": 5}}, "neighbours_Å": "N 2.11, N 2.14, N 2.30, Al 2.33, N 2.34, Al 2.37, Al 2.49", "guest's_Bader_charge_e": -0.6, "cell's_moment_μB": 0, "highest_filled_level": {"over_the_film's_valence_edge_eV": 0.7, "share_on_the_guest": 0.58}, "lowest_empty_level": {"over_the_film's_valence_edge_eV": 2.11, "share_on_the_guest": 0.53}, "atoms_within_3.6_Å_of_the_guest_xyz": "N 0.40 2.00 0.52; N -1.71 -1.22 0.42; N 2.23 0.48 -0.30; Al 1.23 0.24 -1.96; N 0.76 -0.41 2.18; Al -1.98 0.30 -1.27; Al 1.71 1.02 1.49; Al -0.60 -1.78 1.80; Al 0.27 2.91 -1.09; Al -2.00 -2.73 -0.73; N 1.21 2.05 -2.55; Al -0.39 2.95 1.84; Al -3.32 -0.47 1.06; N -0.35 -3.25 -1.33; Al -0.40 0.18 3.54"}, "cell 2": {"from_its_crystal_eV": 2.86, "film's_bonds_changed": {"broken": {"Al–N": 4}, "made": {"Al–N": 2}}, "neighbours_Å": "N 1.94, N 2.06, Al 2.40, Al 2.44, Al 2.47, N 2.50", "guest's_Bader_charge_e": -0.59, "cell's_moment_μB": 2.0, "guest's_Hirshfeld_moment_μB": 1.41, "highest_filled_level": {"over_the_film's_valence_edge_eV": 0.71, "share_on_the_guest": 0.38}, "lowest_empty_level": {"over_the_film's_valence_edge_eV": 1.99, "share_on_the_guest": 0.56}, "atoms_within_3.6_Å_of_the_guest_xyz": "N 0.01 0.85 -1.74; N -0.68 -0.81 1.77; Al 2.31 0.65 -0.02; Al 1.36 -1.92 -0.65; Al -1.90 0.96 -1.24; N -0.52 2.19 1.08; Al -0.72 0.99 2.48; N 2.62 -1.08 0.48; Al 0.25 -0.71 -2.82; Al -2.42 -1.31 1.03; N -3.01 0.28 0.20; Al 1.01 3.05 0.66; Al 1.29 2.16 -2.27; N 1.99 -1.50 -2.41; Al -0.04 -2.30 2.64; N 2.64 2.01 1.21; N 2.88 1.26 -1.73"}, "cell 3": {"from_its_crystal_eV": 2.41, "film's_bonds_changed": {"broken": {"Al–N": 3}, "made": {"Al–N": 2}}, "neighbours_Å": "N 2.08, N 2.15, N 2.16, Al 2.31, Al 2.41, Al 3.00", "guest's_Bader_charge_e": -0.63, "cell's_moment_μB": 0, "highest_filled_level": {"over_the_film's_valence_edge_eV": 0.86, "share_on_the_guest": 0.57}, "lowest_empty_level": {"over_the_film's_valence_edge_eV": 2.23, "share_on_the_guest": 0.41}, "atoms_within_3.6_Å_of_the_guest_xyz": "N -0.77 1.85 0.55; N 0.11 1.14 -1.82; N 1.52 -1.47 -0.46; Al -1.50 -1.40 -1.05; Al 1.25 -0.37 -2.02; Al 0.33 -2.75 0.12; Al 0.23 2.71 -0.85; Al -2.00 -1.40 1.73; N -0.43 -2.53 1.81; Al 0.18 2.48 1.95; Al -1.57 1.11 -2.54; Al -2.49 1.59 1.21; Al 2.95 -1.18 0.70; N -2.43 -0.48 -2.30; N -2.98 -1.63 0.17; N 1.92 1.96 2.31; N -2.47 0.22 2.60"}}}, "+1": {"mean_from_its_crystal_eV": {"r²SCAN": 3.03, "r²SCAN+rVV10": 2.97, "PBEsol": 3.0}, "mean_from_the_free_atom_eV": {"r²SCAN": -3.25, "r²SCAN+rVV10": -3.7, "PBEsol": -4.76, "HSE06": -2.92, "DD-PBE0": -2.95}, "r²SCAN_lowest_sites": {"cell 1": {"from_its_crystal_eV": 3.03, "charge_correction_in_that_eV": 0.14, "film's_bonds_changed": {"broken": {"Al–N": 4}, "made": {"Al–N": 4}}, "neighbours_Å": "N 2.03, N 2.17, N 2.25, N 2.28, Al 2.38, Al 2.45, Al 2.48", "guest's_Bader_charge_e": -0.14, "cell's_moment_μB": 1.0, "guest's_Hirshfeld_moment_μB": 0.59, "highest_filled_level": {"over_the_film's_valence_edge_eV": -0.03, "share_on_the_guest": 0.5}, "lowest_empty_level": {"over_the_film's_valence_edge_eV": 1.14, "share_on_the_guest": 0.5}, "atoms_within_3.6_Å_of_the_guest_xyz": "N 0.36 1.93 0.51; N -1.75 -1.24 0.37; N 2.19 0.41 -0.27; N 0.71 -0.51 2.11; Al 1.34 0.14 -1.97; Al -2.15 0.08 -1.19; Al 1.70 0.96 1.52; Al -0.65 -1.89 1.77; Al 0.24 2.95 -1.08; N 1.14 1.94 -2.51; Al -0.42 2.86 1.86; Al -0.44 0.07 3.53; Al -2.07 -2.82 -0.71"}, "cell 2": {"from_its_crystal_eV": 3.22, "charge_correction_in_that_eV": 0.15, "film's_bonds_changed": {"broken": {"Al–N": 3}, "made": {"Al–N": 2}}, "neighbours_Å": "N 2.00, N 2.00, N 2.41, Al 2.44, Al 2.58", "guest's_Bader_charge_e": 0.02, "cell's_moment_μB": 3.0, "guest's_Hirshfeld_moment_μB": 2.02, "highest_filled_level": {"over_the_film's_valence_edge_eV": 0.39, "share_on_the_guest": 0.37}, "lowest_empty_level": {"over_the_film's_valence_edge_eV": 1.45, "share_on_the_guest": 0.62}, "atoms_within_3.6_Å_of_the_guest_xyz": "N -0.93 -0.43 1.71; N -0.16 1.06 -1.69; N 2.30 -0.60 0.38; Al 2.15 1.15 -0.13; Al 1.53 -1.92 -0.79; Al -2.01 1.37 -1.21; N -0.84 2.59 0.94; Al -0.99 1.41 2.35; Al 0.04 -0.37 -2.91; Al -2.68 -0.89 0.95; Al -0.29 -1.93 2.57; N 1.79 -1.15 -2.50; N -3.22 0.71 0.14; Al 0.71 3.43 0.57; Al 2.55 -1.14 2.23; Al 0.99 2.47 -2.39; N -2.66 -2.39 -0.29; N 2.37 2.46 1.11; N 0.44 -3.51 -0.67"}, "cell 3": {"from_its_crystal_eV": 2.83, "charge_correction_in_that_eV": 0.2, "film's_bonds_changed": {"broken": {"Al–N": 3}, "made": {"Al–N": 2}}, "neighbours_Å": "N 2.03, N 2.04, N 2.12, Al 2.38, Al 2.45, Al 3.07", "guest's_Bader_charge_e": -0.13, "cell's_moment_μB": 1.0, "guest's_Hirshfeld_moment_μB": 0.69, "highest_filled_level": {"over_the_film's_valence_edge_eV": 0.13, "share_on_the_guest": 0.57}, "lowest_empty_level": {"over_the_film's_valence_edge_eV": 0.99, "share_on_the_guest": 0.57}, "atoms_within_3.6_Å_of_the_guest_xyz": "N -0.77 1.80 0.55; N 1.41 -1.40 -0.43; N 0.11 1.11 -1.81; Al -1.53 -1.46 -1.08; Al 1.26 -0.36 -2.06; Al 0.23 2.69 -0.85; Al 0.33 -2.82 0.15; Al -2.04 -1.45 1.77; Al 0.17 2.46 1.96; N -0.45 -2.54 1.80; Al -1.56 1.10 -2.58; Al -2.52 1.57 1.23; Al 2.94 -1.22 0.71; N -2.42 -0.49 -2.30; N -2.96 -1.64 0.16; N 1.91 1.93 2.29"}}}, "+2": {"mean_from_its_crystal_eV": {"r²SCAN": 4.01, "r²SCAN+rVV10": 3.94, "PBEsol": 3.75}, "mean_from_the_free_atom_eV": {"r²SCAN": -2.26, "r²SCAN+rVV10": -2.73, "PBEsol": -4.01, "HSE06": -2.14, "DD-PBE0": -2.18}, "r²SCAN_lowest_sites": {"cell 1": {"from_its_crystal_eV": 4.2, "charge_correction_in_that_eV": 0.64, "film's_bonds_changed": {"broken": {"Al–N": 2}, "made": {"Al–N": 1}}, "neighbours_Å": "N 2.02, N 2.15, N 2.17, N 2.22, Al 2.33, Al 2.52, N 2.53, Al 2.74", "guest's_Bader_charge_e": 0.28, "cell's_moment_μB": 0, "highest_filled_level": {"over_the_film's_valence_edge_eV": -0.06, "share_on_the_guest": 0.63}, "lowest_empty_level": {"over_the_film's_valence_edge_eV": 1.53, "share_on_the_guest": 0.43}, "atoms_within_3.6_Å_of_the_guest_xyz": "N 0.68 1.30 1.39; N -1.52 -0.73 -1.34; N 0.99 -1.47 -1.25; N 0.63 -1.64 1.37; Al -1.05 -2.08 0.09; Al 0.93 2.33 -0.22; N -0.88 2.25 -0.78; Al 1.73 -0.17 1.95; Al -2.27 0.95 -1.17; Al -2.22 0.00 1.61; N 2.01 1.28 -1.45; Al 2.11 -2.05 0.15; Al 1.98 -0.43 -2.42; N 3.08 -0.58 0.70; Al -0.83 -0.92 -3.06; N -3.07 1.25 0.50; N -2.45 -1.89 1.30; Al 3.42 0.98 -0.25"}, "cell 2": {"from_its_crystal_eV": 3.81, "charge_correction_in_that_eV": 0.62, "film's_bonds_changed": {"broken": {"Al–N": 3}, "made": {"Al–N": 2}}, "neighbours_Å": "N 1.93, N 2.02, N 2.08, Al 2.39", "guest's_Bader_charge_e": 0.34, "cell's_moment_μB": 2.0, "guest's_Hirshfeld_moment_μB": 1.3, "highest_filled_level": {"over_the_film's_valence_edge_eV": -0.24, "share_on_the_guest": 0.62}, "lowest_empty_level": {"over_the_film's_valence_edge_eV": 0.84, "share_on_the_guest": 0.57}, "atoms_within_3.6_Å_of_the_guest_xyz": "N -0.02 0.42 -1.88; N -0.69 -1.08 1.56; N -0.54 1.82 0.86; Al 2.34 0.41 -0.25; Al -1.95 0.65 -1.50; Al -0.79 0.70 2.37; N 2.48 -1.36 0.22; Al 1.02 2.73 0.43; N -3.02 0.01 -0.03; Al -2.46 -1.58 0.81; Al 0.24 -1.04 -3.08; N 2.65 1.76 0.98; Al 1.21 1.82 -2.52; Al 1.91 -2.70 -0.95; Al -0.07 -2.59 2.43; N 0.76 3.23 -1.36; N 2.83 0.98 -1.98"}, "cell 3": {"from_its_crystal_eV": 4.04, "charge_correction_in_that_eV": 0.79, "film's_bonds_changed": {"broken": {"Al–N": 3}, "made": {"Al–N": 2}}, "neighbours_Å": "N 1.94, N 1.99, N 2.10, Al 2.44, Al 3.09", "guest's_Bader_charge_e": 0.32, "cell's_moment_μB": 2.0, "guest's_Hirshfeld_moment_μB": 1.38, "lowest_empty_level": {"over_the_film's_valence_edge_eV": 0.14, "share_on_the_guest": 0.6}, "atoms_within_3.6_Å_of_the_guest_xyz": "N -0.75 1.72 0.51; N 1.32 -1.39 -0.50; N 0.13 1.01 -1.84; Al -1.52 -1.52 -1.15; Al 1.30 -0.42 -2.20; Al 0.28 2.65 -0.93; Al 0.31 -2.93 0.05; Al 0.21 2.42 1.90; Al -2.05 -1.54 1.72; N -0.44 -2.60 1.71; Al -2.54 1.51 1.18; Al -1.53 1.03 -2.68; Al 2.94 -1.27 0.62; N -2.93 -1.69 0.09; N -2.38 -0.55 -2.37; N 1.93 1.88 2.21; N -2.47 0.12 2.52"}}}, "+3": {"mean_from_its_crystal_eV": {"r²SCAN": 5.48, "r²SCAN+rVV10": 5.38, "PBEsol": 5.07}, "mean_from_the_free_atom_eV": {"r²SCAN": -0.8, "r²SCAN+rVV10": -1.29, "PBEsol": -2.69, "HSE06": -0.87, "DD-PBE0": -0.9}, "r²SCAN_lowest_sites": {"cell 1": {"from_its_crystal_eV": 5.48, "charge_correction_in_that_eV": 1.5, "film's_bonds_changed": {"broken": {"Al–N": 3}, "made": {"Al–N": 1}}, "neighbours_Å": "N 1.97, N 2.16, N 2.17, N 2.17, N 2.21, N 2.27, Al 2.38, Al 2.52, Al 2.54", "guest's_Bader_charge_e": 0.87, "cell's_moment_μB": 1.0, "guest's_Hirshfeld_moment_μB": 0.66, "highest_filled_level": {"over_the_film's_valence_edge_eV": -0.74, "share_on_the_guest": 0.5}, "lowest_empty_level": {"over_the_film's_valence_edge_eV": 0.22, "share_on_the_guest": 0.58}, "atoms_within_3.6_Å_of_the_guest_xyz": "N 0.54 -1.48 -1.17; N -0.31 1.43 1.59; N 1.05 1.42 -1.26; N -0.18 -1.54 1.52; N -1.93 -0.32 -1.03; N 2.08 -0.33 0.85; Al 0.78 0.03 2.25; Al 1.38 -2.05 0.42; Al -1.78 -1.76 0.31; Al -0.11 2.54 0.04; Al 1.27 -0.31 -2.40; Al 2.57 1.26 -0.09; Al -2.93 1.27 -0.94; N -1.81 2.75 -0.57; Al -1.61 -0.66 -2.86; Al -0.32 -2.94 -1.83"}, "cell 2": {"from_its_crystal_eV": 5.19, "charge_correction_in_that_eV": 1.52, "film's_bonds_changed": {"broken": {"Al–N": 3}, "made": {"Al–N": 1}}, "neighbours_Å": "N 1.79, N 1.88, N 2.02, Al 2.56", "guest's_Bader_charge_e": 0.57, "cell's_moment_μB": 1.0, "guest's_Hirshfeld_moment_μB": 0.65, "lowest_empty_level": {"over_the_film's_valence_edge_eV": 0.08, "share_on_the_guest": 0.56}, "atoms_within_3.6_Å_of_the_guest_xyz": "N -0.69 0.74 -1.48; N -1.13 -0.16 1.50; N 1.98 -0.34 0.23; Al 2.04 1.43 -0.32; Al 1.45 -1.87 -0.98; Al -2.01 1.98 -0.81; Al -1.19 1.67 2.22; Al -0.53 -1.67 2.47; Al -0.10 -0.19 -3.04; N -1.12 2.81 0.70; Al -2.94 -0.66 0.74; N 1.60 -0.97 -2.59; Al 2.35 -0.90 2.13; N 0.24 -3.34 -0.85; N 1.25 -2.33 2.22; N -3.40 0.99 -0.03; N 2.12 2.71 0.93; Al -1.39 -3.28 0.12"}, "cell 3": {"from_its_crystal_eV": 5.76, "charge_correction_in_that_eV": 1.52, "film's_bonds_changed": {"broken": {"Al–N": 3}, "made": {"Al–N": 2}}, "neighbours_Å": "N 1.95, N 1.98, N 2.10, Al 2.44, Al 3.06", "guest's_Bader_charge_e": 0.35, "cell's_moment_μB": 1.0, "guest's_Hirshfeld_moment_μB": 1.39, "atoms_within_3.6_Å_of_the_guest_xyz": "N -0.74 1.72 0.53; N 1.32 -1.38 -0.52; N 0.12 1.02 -1.84; Al -1.52 -1.51 -1.17; Al 1.30 -0.40 -2.21; Al 0.29 2.64 -0.92; Al 0.31 -2.92 0.04; Al -2.06 -1.50 1.69; N -0.44 -2.56 1.68; Al 0.21 2.43 1.91; Al -2.55 1.53 1.15; Al 2.95 -1.25 0.61; Al -1.53 1.03 -2.68; N -2.93 -1.68 0.07; N -2.38 -0.55 -2.40; N 1.94 1.90 2.21; N -2.46 0.16 2.51"}}}, "+4": {"mean_from_its_crystal_eV": {"r²SCAN": 7.31, "r²SCAN+rVV10": 7.18, "PBEsol": 6.56}, "mean_from_the_free_atom_eV": {"r²SCAN": 1.04, "r²SCAN+rVV10": 0.51, "PBEsol": -1.21, "HSE06": 0.79, "DD-PBE0": 0.75}, "r²SCAN_lowest_sites": {"cell 1": {"from_its_crystal_eV": 7.74, "charge_correction_in_that_eV": 2.74, "film's_bonds_changed": {"broken": {"Al–N": 3}, "made": {"Al–N": 1}}, "neighbours_Å": "N 1.90, N 2.11, N 2.12, N 2.15, N 2.21, N 2.33, Al 2.45, Al 2.56, Al 2.59", "guest's_Bader_charge_e": 1.17, "cell's_moment_μB": 2.0, "guest's_Hirshfeld_moment_μB": 1.2, "highest_filled_level": {"over_the_film's_valence_edge_eV": -1.6, "share_on_the_guest": 0.44}, "lowest_empty_level": {"over_the_film's_valence_edge_eV": -0.85, "share_on_the_guest": 0.52}, "atoms_within_3.6_Å_of_the_guest_xyz": "N 0.55 -1.47 -1.07; N -0.27 1.38 1.58; N 1.05 1.41 -1.19; N -1.89 -0.34 -0.97; N -0.17 -1.54 1.57; N 2.12 -0.35 0.91; Al 0.84 0.00 2.30; Al -1.78 -1.80 0.38; Al 1.43 -2.07 0.52; Al -0.07 2.59 0.08; Al 1.31 -0.32 -2.37; Al 2.60 1.25 -0.02; N -1.78 2.72 -0.52; Al -2.91 1.26 -0.89; Al -1.60 -0.69 -2.82; Al -0.31 -2.96 -1.77"}, "cell 2": {"from_its_crystal_eV": 6.72, "charge_correction_in_that_eV": 2.14, "film's_bonds_changed": {"broken": {"Al–N": 8}, "made": {"Al–N": 8}}, "neighbours_Å": "N 1.91, N 1.93, N 1.96, N 2.17, N 2.31", "guest's_Bader_charge_e": 1.14, "cell's_moment_μB": 0, "highest_filled_level": {"over_the_film's_valence_edge_eV": -1.31, "share_on_the_guest": 0.5}, "lowest_empty_level": {"over_the_film's_valence_edge_eV": 0.03, "share_on_the_guest": 0.45}, "atoms_within_3.6_Å_of_the_guest_xyz": "N -0.75 -1.26 -1.23; N 0.94 -0.48 1.62; N -0.23 1.72 -0.91; N -1.85 0.05 1.12; N 1.98 -0.20 -1.16; Al 0.94 1.01 -2.14; Al -2.44 -0.56 -0.80; Al 1.05 -1.70 -1.71; Al 1.61 1.39 1.81; Al -0.65 -0.78 2.62; Al 1.92 -2.07 1.24; N -0.05 2.34 2.12; N 1.09 -2.97 -0.31; Al -1.85 1.98 1.71; Al -0.74 -3.09 -0.76; Al 1.22 2.97 -0.64; Al -2.00 2.39 -1.14; N 2.55 2.31 0.53"}, "cell 3": {"from_its_crystal_eV": 7.47, "charge_correction_in_that_eV": 2.16, "film's_bonds_changed": {"broken": {"Al–N": 6}, "made": {"Al–N": 5}}, "neighbours_Å": "N 2.02, N 2.02, N 2.09, N 2.15, N 2.55, N 2.63, Al 2.67", "guest's_Bader_charge_e": 1.2, "cell's_moment_μB": 2.0, "guest's_Hirshfeld_moment_μB": 1.32, "highest_filled_level": {"over_the_film's_valence_edge_eV": -1.6, "share_on_the_guest": 0.51}, "lowest_empty_level": {"over_the_film's_valence_edge_eV": -0.66, "share_on_the_guest": 0.62}, "atoms_within_3.6_Å_of_the_guest_xyz": "N -0.65 -1.38 -1.33; N 0.61 -1.36 1.37; N 0.05 1.47 1.48; N 1.90 -0.27 -0.96; N -2.25 -0.49 1.09; N -1.18 2.11 -1.05; Al 0.79 0.11 2.52; Al -1.06 -1.99 1.40; Al -2.49 0.91 -0.25; Al 0.85 -0.91 -2.39; Al 0.00 2.84 0.22; Al -2.26 -1.20 -2.26; Al 1.54 -2.92 1.01; N 0.40 0.58 -3.42; Al -0.74 -3.29 -1.04; Al 3.18 1.16 -1.20"}}}}, "doubts": ["Some of these results are doubtful; see the notes after them."], "notes_on_the_results": {"doubts": ["At charge +2 in cell 1, a site that was lower only by the film's own settling was passed over.", "At charge +3 in cell 3, in r²SCAN, r²SCAN+rVV10, PBEsol and HSE06, a hole lies in the film, or in a new bond between its anions.", "At charge +3 in cell 3, in DD-PBE0, much of the spin lies in the film, away from the guest."]}, "run_times": ["the guest's starting places, by geometry alone, 3 runs: 7 to 9 s each on 4 vCPUs (AMD EPYC).", "relaxations with a learned potential, and not DFT, 36 runs (109 atoms): 3 to 14 s each on one shared H100.", "relaxations at each charge, in r²SCAN at the searches' cutoff, in our DFT code, 3 runs (109 atoms): 235 to 302 s each on one H200.", "relaxations at each charge, in r²SCAN at the searches' cutoff, in our DFT code, 7 runs (109 atoms): 241 to 1,037 s each on 4 vCPUs (AMD EPYC 9755).", "relaxations of the film with the guest taken out, in r²SCAN at the searches' cutoff, in our DFT code, 8 runs (108 atoms): 53 to 575 s each on 4 vCPUs (AMD EPYC, AMD EPYC 9755).", "single points in r²SCAN, with the search for lower states, in our DFT code, 8 runs (108 atoms): 26 to 219 s each on 8 vCPUs (AMD EPYC, AMD EPYC 9755).", "single points in r²SCAN, then r²SCAN+rVV10, then PBEsol, with the search for lower states, in our DFT code, 21 runs (108 to 109 atoms): 38 to 266 s each on 8 vCPUs (AMD EPYC, AMD EPYC 9755, Intel Xeon).", "single points in HSE06, then DD-PBE0, with the search for lower states, in our DFT code, 18 runs (108 to 109 atoms): 12 to 44 s each on one H200.", "single points in HSE06, then DD-PBE0, with the search for lower states, in our DFT code, 3 runs (109 atoms): 24 to 33 s each on one H100.", "the free atom in r²SCAN, in our DFT code (1 atoms): 29 s on 8 vCPUs (AMD EPYC).", "the free atom in r²SCAN+rVV10, in our DFT code (1 atoms): 34 s on 8 vCPUs (AMD EPYC).", "the free atom in PBEsol, in our DFT code (1 atoms): 9 s on 8 vCPUs (AMD EPYC).", "the free atom in HSE06, in our DFT code (1 atoms): 70 s on 8 vCPUs (AMD EPYC).", "the free atom in DD-PBE0, in our DFT code (1 atoms): 77 s on 8 vCPUs (AMD EPYC).", "the guest's own crystal, relaxed in r²SCAN, in our DFT code (2 atoms): 16 s on 8 vCPUs (AMD EPYC).", "the guest's own crystal, relaxed in r²SCAN+rVV10, in our DFT code (2 atoms): 17 s on 8 vCPUs (AMD EPYC).", "the guest's own crystal, relaxed in PBEsol, in our DFT code (2 atoms): 9 s on 8 vCPUs (AMD EPYC)."]}